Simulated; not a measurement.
{"formula": "LaIr2", "space_group": "Fd-3m", "property": "relaxed structure and ground state", "method": {"name": "SCAN", "program": "VASP 6.6.1", "in_general": "The crystal is relaxed with density functional theory in VASP, a plane-wave PAW code, using SCAN, a meta-GGA functional, with spin. DFT starts from a learned potential's guess (PET-MAD or PET-OMat) where that lies near the starting structure, and from the starting structure too where the guess goes far. A few collinear magnetic orders are tried wherever a moment survives, and the relaxation keeps the starting symmetry unless such an order lowers it. All this is at 0 K, for perfectly ordered crystals, without zero-point energy, spin–orbit coupling, a Hubbard U or long-range dispersion forces. VASP gives the energies, forces and stresses, and our own optimiser moves the atoms and the cell, with the stress corrected for the finite cutoff."}, "structure": {"origin_choice": 2, "cell": {"a": 7.647}, "sites": [["La", "8a", 0.125, 0.125, 0.125], ["Ir", "16d", 0.5, 0.5, 0.5]], "relaxed_in": "SCAN", "starting_structure": "a measured one from the Crystallography Open Database", "before_relaxation": {"space_group": "Fd-3m", "origin_choice": 2, "cell": {"a": 7.686}, "sites": [["La", "8a", 0.125, 0.125, 0.125], ["Ir", "16d", 0.5, 0.5, 0.5]]}}, "values": {"volume_Å3_per_atom": 18.64, "density_g_per_cm3": 15.54, "formation_energy_eV_per_atom": -0.825, "band_gap_eV": 0.0, "magnetic_order": "none"}, "measured": ["Measured at an unlisted temperature: a = 7.686 Å (Compton and Matthias, Acta Crystallographica 12, 651, 1959; COD 2310884). The relaxed volume is 1.5% smaller."], "notes_on_the_results": {"notes": ["Relaxed LaIr₂: space group Fd-3m, 6 atoms in the primitive cell, 18.64 Å³ per atom, 15.54 g/cm³", "Neighbours: La has 12 Ir at 3.17 Å and 4 La at 3.31 Å. Ir has 6 Ir at 2.70 Å and 6 La at 3.17 Å [icosahedron].", "Formation energy: −0.825 eV per atom, from double hcp La (space group P6_3/mmc) and fcc Ir (space group Fm-3m).", "Magnetism: no moments. No lower state came from starting with parallel spins.", "Band gap (SCAN): none, so it is a metal. The density of states at the Fermi level, averaged over about 0.1 eV, is 0.35 per eV per atom."]}, "run_times": {"this_calculation": ["VASP, SCAN single point, 4 runs (6 atoms): from 41 s (6×6×6 k-mesh, light settings) to 1.7 min (6×6×6 k-mesh, spin-polarised, light settings) on 4 vCPUs (AMD EPYC), summing to 5.2 min.", "The learned potential PET-OMat, finite-difference Hessian to precondition DFT's relaxation (6 atoms): 11 s on 4 vCPUs (AMD EPYC).", "VASP, SCAN relaxation (6 atoms, 6×6×6 k-mesh, 3 steps): 2.7 min on 4 vCPUs (AMD EPYC).", "VASP, SCAN single point with band energies (6 atoms, 432 k-points, bands at 45 k-points): 2.7 min on 4 vCPUs (AMD EPYC).", "Together these used 43 vCPU-minutes."]}}